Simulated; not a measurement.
{"formula": "Y2CdGe2", "space_group": "P4/mbm", "property": "phonon spectrum", "method": {"name": "harmonic phonons by finite displacements in r²SCAN", "program": "The DFT code for the forces and phonopy 4.13 for the interpolation, with our own scripts for the force constants and sums", "known_error": "In our tests on crystals that r²SCAN makes metals without moments, the entropy at 298 K was typically 2% from the measured one and at worst 13% too low (13 crystals), the highest optical frequency at Γ, without any longitudinal shift, typically 4% and at worst 14% (14), and the zone's boundary wasn't tested."}, "notes": ["The force constants are from frozen waves at 6 distinct wavevectors, on a superlattice that is at least 8 Å across.", "The electrons are smeared by 0.15 eV, which weakens any anomaly that comes from the Fermi surface.", "On a superlattice under 10 Å across the displacements may be off by 5% or more, since it has few of the long waves on which they rest.", "The sums over the modes are given whether or not the crystal survives to each temperature, and leave out anharmonicity, thermal expansion and the electrons' part.", "The k-points can move a metal's low modes far: in our tests a denser mesh raised one by half in one metal, and made a large imaginary one real in another.", "An instability that the Fermi surface causes between the calculated wavevectors could be missed, as could a weak one to a uniform strain.", "The Debye temperature is that of a Debye spectrum with the same mean frequency, and can lie far from the usual one, which rests on the sound waves.", "The dispersion's lines are in the reciprocal axes of the conventional cell, and run from Γ up to the wave that doubles the primitive cell. A point with * is interpolated, which is least sure for the lowest branches, and can make a real mode imaginary. On a superlattice under 10 Å across, a low mode with * can be off by half or more, as one was in our test of HfVGe."], "structure": {"cell": {"a": 7.296, "c": 4.198}, "sites": [["Y", "4g", 0.1789, 0.6789, 0], ["Cd", "2b", 0, 0, 0.5], ["Ge", "4h", 0.379, 0.879, 0.5]], "relaxed_in": "r²SCAN", "starting_structure": "a calculated one from the Materials Project"}, "values": {"has_imaginary_modes": false, "highest_frequency_cm-1": 244, "optical_frequencies_at_gamma_cm-1": [46, 56, 87, 87, 98, 105, 105, 116, 121, 121, 136, 136, 136, 139, 143, 152, 154, 154, 165, 172, 172, 179, 179, 184, 211, 240, 243], "frequencies_at_zone_boundary_cm-1": {"M": [42, 42, 65, 65, 71, 71, 99, 99, 101, 101, 116, 116, 119, 119, 125, 125, 148, 148, 155, 155, 162, 162, 173, 173, 175, 175, 193, 193, 244, 244], "X": [44, 44, 61, 61, 83, 83, 84, 84, 105, 105, 113, 113, 119, 119, 137, 137, 137, 137, 157, 157, 161, 161, 165, 165, 189, 189, 197, 197, 238, 238], "Z": [58, 70, 82, 82, 94, 94, 106, 106, 110, 121, 125, 125, 130, 139, 139, 139, 139, 140, 141, 142, 150, 161, 179, 185, 185, 185, 185, 211, 232, 244], "A": [59, 59, 78, 78, 91, 91, 101, 101, 124, 124, 124, 124, 128, 128, 129, 129, 137, 137, 146, 146, 164, 164, 182, 182, 187, 187, 201, 201, 238, 238], "R": [62, 62, 82, 82, 90, 90, 112, 112, 116, 116, 119, 119, 125, 125, 133, 133, 141, 141, 144, 144, 168, 168, 177, 177, 183, 183, 202, 202, 240, 240]}, "dispersion_cm-1": {"(ζ, 0, 0)": {"ζ = 0": [0, 0, 0, 46, 56, 87, 87, 98, 105, 105, 116, 121, 121, 136, 136, 136, 139, 143, 152, 154, 154, 165, 172, 172, 179, 179, 184, 211, 240, 243], "ζ = 1/4*": [34, 34, 45, 49, 60, 77, 87, 102, 106, 108, 108, 118, 126, 127, 129, 135, 145, 149, 149, 153, 156, 161, 169, 172, 182, 184, 190, 207, 239, 241], "ζ = 1/2": [44, 44, 61, 61, 83, 83, 84, 84, 105, 105, 113, 113, 119, 119, 137, 137, 137, 137, 157, 157, 161, 161, 165, 165, 189, 189, 197, 197, 238, 238]}, "(ζ, ζ, 0)": {"ζ = 0": [0, 0, 0, 46, 56, 87, 87, 98, 105, 105, 116, 121, 121, 136, 136, 136, 139, 143, 152, 154, 154, 165, 172, 172, 179, 179, 184, 211, 240, 243], "ζ = 1/4*": [36, 41, 44, 68, 70, 71, 89, 93, 108, 111, 111, 116, 118, 120, 128, 142, 143, 145, 153, 157, 158, 158, 170, 173, 177, 186, 191, 204, 239, 242], "ζ = 1/2": [42, 42, 65, 65, 71, 71, 99, 99, 101, 101, 116, 116, 119, 119, 125, 125, 148, 148, 155, 155, 162, 162, 173, 173, 175, 175, 193, 193, 244, 244]}, "(0, 0, ζ)": {"ζ = 0": [0, 0, 0, 46, 56, 87, 87, 98, 105, 105, 116, 121, 121, 136, 136, 136, 139, 143, 152, 154, 154, 165, 172, 172, 179, 179, 184, 211, 240, 243], "ζ = 1/4*": [53, 58, 62, 62, 90, 90, 100, 104, 108, 108, 115, 115, 122, 130, 137, 137, 138, 148, 149, 151, 155, 155, 172, 172, 185, 185, 200, 203, 236, 244], "ζ = 1/2": [58, 70, 82, 82, 94, 94, 106, 106, 110, 121, 125, 125, 130, 139, 139, 139, 139, 140, 141, 142, 150, 161, 179, 185, 185, 185, 185, 211, 232, 244]}}, "density_of_states": {"bin_width_cm-1": 20, "percent_of_modes": [0, 1, 7, 6, 10, 15, 16, 16, 10, 10, 3, 3, 3]}, "mean_frequency_cm-1": 136, "mean_frequency_by_element_cm-1": {"Y": 141, "Cd": 84, "Ge": 157}, "debye_temperature_of_the_mean_frequency_K": 261, "widest_gap_cm-1": 21, "branch_groups": [{"branches": 28, "range_cm-1": [0, 211], "kinetic_energy_percent": {"Y": 42, "Ge": 36, "Cd": 21}}, {"branches": 2, "range_cm-1": [232, 244], "kinetic_energy_percent": {"Ge": 92}}], "zero_point_energy_meV_per_atom": 25.3, "vibrational_free_energy_meV_per_atom": {"50 K": 25, "100 K": 20, "200 K": -3, "298 K": -37, "600 K": -185, "1000 K": -441}, "vibrational_entropy_J_per_K_mol_atoms": {"50 K": 4.4, "100 K": 14.0, "200 K": 28.5, "298 K": 37.9, "600 K": 54.9, "1000 K": 67.6}, "isochoric_heat_capacity_J_per_K_mol_atoms": {"50 K": 9.2, "100 K": 18.1, "200 K": 22.9, "298 K": 24.0, "600 K": 24.7, "1000 K": 24.9}, "isochoric_specific_heat_at_298_K_J_per_g_K": 0.275, "mean_on_site_force_constant_N_per_m": {"Y": 112, "Cd": 53, "Ge": 115}, "rms_displacement_along_one_axis_at_298_K_Å": {"Y": 0.077, "Cd": 0.117, "Ge": 0.08}, "rms_displacement_along_one_axis_at_0_K_Å": {"Y": 0.038, "Cd": 0.045, "Ge": 0.041}, "rms_displacement_by_axis_at_298_K_Å": {"Y": {"c": 0.074, "perpendicular to c": 0.079}, "Cd": {"c": 0.151, "perpendicular to c": 0.095}, "Ge": {"c": 0.075, "perpendicular to c": 0.082}}}, "ground_state": {"method": "r²SCAN", "program": "dft", "energy_above_hull_meV_per_atom": 0, "magnetic_order": "none"}, "notes_on_the_results": {"notes": ["The zone's boundary is listed only where a wave doubles the cell. The softest mode there has 99% of its kinetic energy on Cd, and moves the atoms mostly along c. Cd moves furthest."]}, "run_times": {"this_property": ["r²SCAN single point (10 atoms, 384 k-points): 47 s on 4 vCPUs (Intel Xeon).", "r²SCAN single point, 24 runs: from 28 s (10 atoms, 384 k-points) to 2.0 min (20 atoms, 192 k-points) on 16 vCPUs (Intel Xeon), summing to 31 min.", "phonopy, phonon spectrum and thermal properties from given force constants (10 atoms): 1 s on 4 vCPUs (Intel Xeon).", "phonopy, phonon density of states from given force constants (10 atoms): 1 s on 4 vCPUs (Intel Xeon).", "phonopy, phonon dispersion from given force constants (10 atoms): 1 s on 4 vCPUs (Intel Xeon).", "Together these used 8.3 vCPU-hours."]}}